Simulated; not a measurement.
{"formula": "SrPdAs", "space_group": "P6_3/mmc", "property": "shifts of the vibrations at Γ with pressure", "method": {"name": "harmonic modes at Γ, from force constants by perturbation theory in r²SCAN, in cells with 2% less and more volume, with the shape and atoms relaxed", "program": "The DFT code, with our own scripts for the modes and their slopes", "known_error": "In our only test on a metal, Sb, the slope was nearly twice the measured one, while in 14 insulators without moments, half of 62 measured slopes, all under 10 cm⁻¹ per GPa, were met within 0.4."}, "notes": ["A Grüneisen parameter is −d ln ν/d ln V, and a slope is that times the frequency over the bulk modulus, both at zero pressure and 0 K.", "In our tests, two codes' Grüneisen parameters differed by up to 0.15 for lines above 170 cm⁻¹, and mostly by up to 0.4 for those from 90 to 150, and none under 90 was compared. For a line near 90 cm⁻¹ that pressure softens fast, they were −5.9 and −4.4.", "In our tests on 20 non-magnetic metals in r²SCAN, 1.5 times the k-points along each axis changed the highest line's Grüneisen parameter by 3% or less in 18, and by 10 and 14% in the other two.", "The k-points can move a metal's low modes far: in our tests a denser mesh raised one by half in one metal, and made a large imaginary one real in another."], "caution": "Some of these results are doubtful; see the notes after them.", "structure": {"cell": {"a": 4.284, "c": 8.954}, "sites": [["Sr", "2a", 0, 0, 0], ["Pd", "2c", "1/3", "2/3", 0.25], ["As", "2d", "1/3", "2/3", 0.75]], "relaxed_in": "r²SCAN", "starting_structure": "a calculated one from the Materials Project"}, "values": {"highest_mode_slope_cm-1_per_GPa": 4.8, "highest_mode_gruneisen_parameter": 1.46, "least_gruneisen_parameter_of_modes_from_50_cm-1": 0.1, "modes": [{"frequency_cm-1": 62, "symmetry": "E2g", "allowed_in": "Raman", "gruneisen_parameter": 2.4, "slope_cm-1_per_GPa": 2.2, "kinetic_energy_and_motion": "Pd 62%, As 38%"}, {"frequency_cm-1": 84, "symmetry": "B1g", "allowed_in": "neither Raman nor infrared", "gruneisen_parameter": 0.4, "slope_cm-1_per_GPa": 0.5, "kinetic_energy_and_motion": "Pd 86%"}, {"frequency_cm-1": 84, "symmetry": "E2u", "allowed_in": "neither Raman nor infrared", "gruneisen_parameter": 2.4, "slope_cm-1_per_GPa": 3.0, "kinetic_energy_and_motion": "Sr 100%"}, {"frequency_cm-1": 87, "symmetry": "A2u", "allowed_in": "infrared", "gruneisen_parameter": 0.1, "slope_cm-1_per_GPa": 0.2, "kinetic_energy_and_motion": "As 50%, Pd 48%"}, {"frequency_cm-1": 104, "symmetry": "E1u", "allowed_in": "infrared", "gruneisen_parameter": 2.4, "slope_cm-1_per_GPa": 3.8, "kinetic_energy_and_motion": "Sr 67%, Pd 23%"}, {"frequency_cm-1": 109, "symmetry": "B1g", "allowed_in": "neither Raman nor infrared", "gruneisen_parameter": 1.2, "slope_cm-1_per_GPa": 2.0, "kinetic_energy_and_motion": "As 86%"}, {"frequency_cm-1": 115, "symmetry": "B2u", "allowed_in": "neither Raman nor infrared", "gruneisen_parameter": 2.8, "slope_cm-1_per_GPa": 4.8, "kinetic_energy_and_motion": "Sr 100%"}, {"frequency_cm-1": 137, "symmetry": "A2u", "allowed_in": "infrared", "gruneisen_parameter": 2.4, "slope_cm-1_per_GPa": 5.0, "kinetic_energy_and_motion": "Sr 66%, As 22%"}, {"frequency_cm-1": 220, "symmetry": "E1u", "allowed_in": "infrared", "gruneisen_parameter": 1.5, "slope_cm-1_per_GPa": 5.0, "kinetic_energy_and_motion": "As 62%, Pd 38%; stretches Pd–As"}, {"frequency_cm-1": 222, "symmetry": "E2g", "allowed_in": "Raman", "gruneisen_parameter": 1.46, "slope_cm-1_per_GPa": 4.8, "kinetic_energy_and_motion": "As 62%, Pd 38%; stretches Pd–As"}], "bulk_modulus_GPa": 67, "percent_change_of_axes_for_1_percent_of_volume": {"a": 0.21, "c": 0.58}}, "ground_state": {"method": "r²SCAN", "program": "dft", "energy_above_hull_meV_per_atom": 0, "magnetic_order": "none"}, "notes_on_the_results": {"notes": ["If it's really a metal, free electrons largely hide the infrared lines.", "A separate calculation of its harmonic spectrum, by frozen waves, found no imaginary mode at its own wavevectors."]}, "run_times": {"this_property": ["r²SCAN relaxation in a fixed cell, 7 runs (6 atoms, 864 k-points, 1 step): 6 to 9 s each on 16 vCPUs (AMD EPYC), summing to 55 s.", "r²SCAN DFPT Γ-point phonons with their ground state, 3 runs (6 atoms, 864 k-points): 3.0 to 3.2 min each on 16 vCPUs (AMD EPYC), summing to 9.3 min.", "Together these used 2.7 vCPU-hours."]}}